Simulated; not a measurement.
{"formula": "La3MgCu3", "space_group": "Cmcm", "property": "orbital make-up of the electronic states", "method": {"name": "r²SCAN, with Löwdin's projections of the states", "program": "our DFT code", "known_error": "In our tests on 61 crystals, our DFT code and VASP agreed within 0.05 eV on a centre and 1 point on a share nine times in ten, but another choice of orbitals often changes a share by 10 to 60% of itself, and typically moves a centre by 0.1 eV, or by 0.3 for an early metal's d and 0.7 for a metal's p."}, "notes": ["Our DFT code projects the states on free atoms' orbitals, made orthogonal by Löwdin's method, and our own script averages over energy, so counts and shares are approximate.", "A shell's centre is the mean energy of the middle 80% of its filled states, over all its element's atoms, and its marks are the means around their 10% and 90% points. Its count includes its share of the bonds, so a formally empty shell has one too.", "Energies are from the Fermi level, and states are counted down to −12 eV, or −17 for La 5d. A shell may have gaps between its marks, so its centre is a mean and needn't be a level. Weight in a distant band can pull a mark far out, and the centre too.", "Densities of states are of both spins, and are converged to about 5%, except beside narrow peaks and in dips. Those at the Fermi level are averaged over about 0.1 eV, so beside a steep edge they take in its tail.", "The rest of the states lies in shells that aren't named, such as most elements' outer s, or in no orbital, as between the atoms. Most metals' empty p shells aren't projected on, so their neighbours' counts and shares take in part of that weight.", "The d shell of La is wide enough to take in part of the neighbours' states, so its weight in the filled states and at the Fermi level can be too high.", "The f shell of La is empty in the free atom, so its count is mixed in from other states, and its weight in the filled states and at the Fermi level depends much on the projection."], "structure": {"cell": {"a": 4.664, "b": 10.118, "c": 14.338}, "sites": [["La", "4c", 0, 0.0266, 0.25], ["La", "8f", 0, 0.3089, 0.1046], ["Mg", "4a", 0, 0, 0], ["Cu", "4c", 0, 0.7289, 0.25], ["Cu", "8f", 0, 0.3961, 0.5996]], "relaxed_in": "r²SCAN", "starting_structure": "a calculated one from the Alexandria database"}, "values": {"filled_shells": {"La 5d": {"electrons_per_atom": 2.5, "centre_eV": -1.66, "lower_mark_eV": -3.9, "upper_mark_eV": -0.2}, "La 4f": {"electrons_per_atom": 0.1, "centre_eV": -1.45, "lower_mark_eV": -3.5, "upper_mark_eV": -0.1}, "Cu 3d": {"electrons_per_atom": 9.7, "centre_eV": -3.18, "lower_mark_eV": -3.7, "upper_mark_eV": -2.6}}, "states_at_the_fermi_level_per_eV_per_atom": 0.77, "mean_states_per_eV_per_atom_in_ranges_from_the_fermi_level": {"−1.5 to 0 eV": 0.65, "−0.3 to 0 eV": 0.79, "0 to 0.3 eV": 0.88, "0 to 1.5 eV": 1.02}, "shares_at_the_fermi_level_percent": {"La 5d": 67, "La 4f": 6, "Cu 3d": 5, "the rest": 22}, "states_at_the_fermi_level_per_eV_per_atom_of_its_element": {"La 5d": 1.21, "La 4f": 0.12, "Cu 3d": 0.092}}, "ground_state": {"method": "r²SCAN", "program": "our DFT code", "energy_above_hull_meV_per_atom": 36, "magnetic_order": "none"}, "notes_on_the_results": {"notes": ["Within 1.5 eV of the Fermi level the density of states, per eV and atom and averaged over about 0.1 eV, is highest (1.13) at +0.45 eV. Within 1.5 eV of the Fermi level it is lowest (0.38) at −1.25 eV."]}, "run_times": {"this_property": ["Our DFT code, r²SCAN single point with density of states (14 atoms, 243 k-points, 1,280-point k-mesh for the density of states): 57 s on 16 vCPUs (AMD EPYC)."]}}